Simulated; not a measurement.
{"formula": "CuSCN", "space_group": "P6_3mc", "property": "point defect", "of": {"defect": "S vacancy"}, "method": {"name": "r²SCAN supercell at one k-point, searched from several starting structures in PBEsol, corrected for its size, and set against HSE06's band edges", "program": "VASP 6.6.1, with our DFT code for the band edges and the permittivity, and pydefect 0.10.1 for the correction", "known_error": "Seven anion vacancies' levels were 0.6 eV from measured ones on average; formation energies were 0.5 eV off for Schottky and Frenkel pairs, nearly all in halides, and a like calculation of neutral oxygen vacancies was 0.8 eV off."}, "notes": ["Charges from +2 to 0 were calculated, in a supercell of 56 atoms whose images lie 10.0 Å apart. There, at one mean-value k-point, away from Γ, VASP relaxed four defect structures with PBEsol, and then, with r²SCAN, the best at each charge that the defect held. A relaxation stops, often at its first step in the second functional, once it is predicted to gain under 4 meV more in the first or 8 meV in the second, and that gain is counted. One that runs out of steps may have up to 50 meV left. The size correction (after Kumagai and Oba) uses a static permittivity of 4.8 to 6.4 by axis.", "The remaining notes are on the crystal's structure and ground state.", "r²SCAN puts Cu's and Ag's filled d levels too high, so such a compound's gap is typically 0.6 to 1.1 eV too narrow, and can close."], "caution": "Some of these results are doubtful; see the notes after them.", "values": {"host_band_gap_eV": 3.2, "stable_charges": null, "transition_levels": null, "formation_energy_with_fermi_level_at_valence_band_top_eV": {"0": 0.8}, "formation_energy_with_fermi_level_in_mid_gap_eV": 0.8, "growth_for_these_energies": {"chemical_potentials_from_elements_at_0_K_eV": {"S": -0.42}, "in_equilibrium_with": ["the phases into which the crystal would decompose, in its place", "solid CuS from our own calculations", "solid Cu₃S₂ (structure by analogy)"]}, "opposite_growth": {"chemical_potentials_from_elements_at_0_K_eV": {"S": 0.0}, "in_equilibrium_with": ["the phases into which the crystal would decompose, in its place", "elemental S"], "adds_to_formation_energy_eV": 0.42}}, "structure": {"cell": {"a": 3.789, "c": 10.915}, "sites": [["Cu", "2b", "1/3", "2/3", 0], ["C", "2b", "1/3", "2/3", 0.2793], ["N", "2b", "1/3", "2/3", 0.1726], ["S", "2b", "1/3", "2/3", 0.4315]], "relaxed_in": "r²SCAN", "starting_structure": "a calculated one from the Materials Project"}, "ground_state": {"method": "r²SCAN", "program": "our DFT code", "energy_above_hull_meV_per_atom": 286, "magnetic_order": "none"}, "notes_on_the_results": {"notes": ["Aligned by the mean electrostatic potential, HSE06's valence-band top lies 0.64 eV below r²SCAN's, and its conduction-band bottom 0.36 eV above r²SCAN's, whose gap is 2.20 eV with the supercell's settings. Unless it is said below, a deep level stays put while those edges move, so its depth changes by that edge's shift.", "The defect is neutral at every Fermi level, with no level in the gap.", "At a charge of 0, its nearest C (at first 1.66 Å away) moves about 0.15 Å inwards.", "By these energies the crystal can't form from N₂ at 1000 K and 1 bar (−1.03 eV for N), so, of the growths that its competing phases allow, the one that needs the least of that gas is taken, whether or not it is the best. These energies put the crystal 282 meV per atom above its competing phases of other formulas, so it is taken as level with them, which narrows the chemical potentials' range or fixes them.", "No run was made at a negative charge, since the search stops where PBEsol shows no level of the defect's own for more electrons, so such a state isn't ruled out.", "A separate search, for the crystal's doping limits, found this defect lower, with a formation energy at the valence-band top of 3.38 eV at a charge of −1 and 6.03 eV at −2. So which charges are stable isn't settled, nor is any level or energy that this undercuts.", "These numbers aren't settled, and are only for information. The charges that came out stable are 0.", "No growth is in equilibrium with so unstable a crystal. Its own atoms' chemical potentials are on average 0.28 eV higher than those that are used, and one element's may be many times that, which would shift the formation energies, but not the levels.", "HSE06 often makes so wide a gap too narrow, by a few tenths of an eV or, in the widest, by over 2 eV, so levels may lie further from one edge or both than is given, and one just inside the true gap may be missed. The edges' error also passes into the formation energies of charged states, and of those with a shallow or localised carrier."]}, "run_times": {"this_property": ["Our DFT code, r²SCAN single point (8 atoms, 108 k-points): 6 s on 4 vCPUs (Intel Xeon 6975P-C).", "Our DFT code, HSE06 single point with band energies (8 atoms, 108 k-points, bands at 2 k-points): 28 s on 16 vCPUs (AMD EPYC).", "Our DFT code, r²SCAN single point with band energies (8 atoms, 192 k-points, bands at 4 k-points): 6 s on 4 vCPUs (Intel Xeon 6975P-C).", "Our DFT code, r²SCAN DFPT Γ-point phonons, permittivity and Born charges with their ground state (8 atoms, 147 k-points, further k-points of its own for the field's response): 1.9 min on 4 vCPUs (Intel Xeon Platinum 8259CL).", "pydefect, finite-size charge corrections, 3 runs: 2 s each on 4 vCPUs, summing to 6 s.", "Its runs, timed or not, include those on the perfect crystal, and any on an element, but not those behind its hull of competing phases."]}}